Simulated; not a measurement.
{"material": "amorphous Ca₀.₅P₀.₅O₁.₅N₀.₁₇ on Ge", "family": "amorphous insulators on silicon, germanium and other cubic channels", "design": {"channel": "Ge", "host": "Ca", "guest": "P", "share": 0.5, "nitrogen": 0.1}, "what": "one periodic stack of amorphous Ca₀.₅P₀.₅O₁.₅N₀.₁₇ and Ge(001), with two interfaces", "formula": "Ca26Ge88N10O92P26", "method": "A stack is periodic, with two abrupt interfaces on Ge(001), and has no native oxide, interlayer, hydrogen or fixed charge. The insulator has just enough extra anions to take the electrons of the faces' cut bonds. The insulator was melted and quenched between the faces by the learned potential PET-MAD, with every mass set to 25 u, under restraints that keep the channel whole, its back bonds free of anions, the anions apart and the film unpolarised. Then r²SCAN relaxed it for up to about eight steps at one k-point, with the channel's inner planes held, and lined up the two sides by the potentials at their atoms. The insulator's edges are medians over 6 cells of the glass alone, which PET-MAD quenched and r²SCAN relaxed. They are from PBE0 with 1/ε∞ of exact exchange, in one snapshot of PET-MAD's zero-point and 300 K vibrations. The channel's edges are HSE06's at r²SCAN's lattice, with the valence edge raised as spin–orbit coupling raises r²SCAN's. The code is our DFT code, but for the channel's lattice and spin–orbit shift and the glass's ε∞, which are VASP's.", "check_against_measurements": {"summary": "This method failed its check, against internal photoemission from one group on 12 channels and photoemission from seven groups on silicon. Between channels, a change in the insulator's conduction edge over the channel's valence edge was 0.68 eV off (root mean square), where 0.5 was allowed and predicting no change gives 0.70. A change of insulator was 0.69 eV off for electrons, against 0.64, and 0.87 for holes, against 0.92. Without silica, both were about twice as far off as predicting no change. Against internal photoemission, the conduction edges of insulators other than silica lay 0.5 eV too low on silicon, on average, and 0.5 eV too high on germanium. Barriers for holes were 0.7 eV too high on average, and Al₂O₃'s and HfO₂'s on silicon 0.9 to 2.3 eV too high. Nine of the alloy channels weren't compared, SiGe among them. The channel's gap, which the barrier for electrons subtracts, is unchecked, as are the density, the permittivity and the bonds.", "properties": {}}, "caveats": ["The potential feels no long-range field, and it sets where the ions near the interface end up, and so the interface's dipole. Melting eight pairs again in r²SCAN moved their mean barriers by up to 0.7 eV, and the standard errors leave that out.", "A stack has a gap if r²SCAN gives it over 0.3 eV at its one k-point. The others are averaged in, and the mean is unsound if they are the majority.", "By our own rule, a cell is partly crystallised if its cations' strongest Bragg peak is over half a perfect crystal's. Glassy ones have 0.15 to 0.4 of it, and some lie between.", "The hybrid's gaps of these glasses can miss those of real films by about 2 eV either way. Silica's is 9.9 eV against a measured 8.9 (Afanas'ev and Stesmans, 2000)."], "this_stack": {"electron_barrier_ev": 5.046, "hole_barrier_ev": 2.0, "r2scan_gap_at_one_k_point_ev": 0.09}, "mean_of_all_stacks": {"electron_barrier_ev": 4.01, "hole_barrier_ev": 3.037, "percent_with_a_gap": 50.0}, "partly_crystallised": false, "strongest_bragg_peak_of_the_cations": 0.157, "mean_atom_of_the_channel_faces": {"bonds_to_insulator_anions": 1.938, "bonds_to_insulator_cations": 0.0, "bonds_along_the_face": 0.0, "share_with_under_four_bonds": 0.062}, "largest_force_left_ev_angstrom": 0.15, "quench_ps": 13.8, "structure_from_learned_potential": {"lattice_angstrom": [[11.361, 0.0, 0.0], [0.0, 11.361, 0.0], [0.0, 0.0, 34.843]], "sites_fractional": [["Ge", 0.0298, 0.022, 0.4049], ["Ge", 0.2362, 0.234, 0.4079], ["Ge", 0.0189, 0.5122, 0.4041], ["Ge", 0.2277, 0.7205, 0.4121], ["Ge", 0.5054, 0.0312, 0.4118], ["Ge", 0.7365, 0.2333, 0.4055], ["Ge", 0.5248, 0.5113, 0.4087], ["Ge", 0.7246, 0.7267, 0.4106], ["Ge", 0.1245, 0.3671, 0.366], ["Ge", 0.374, 0.1276, 0.3658], ["Ge", 0.1305, 0.8649, 0.368], ["Ge", 0.3759, 0.6232, 0.3709], ["Ge", 0.628, 0.3746, 0.3657], ["Ge", 0.8796, 0.1242, 0.3666], ["Ge", 0.6146, 0.8769, 0.3725], ["Ge", 0.8721, 0.6284, 0.3682], ["Ge", 0.9978, 0.2495, 0.3252], ["Ge", 0.2506, 0.9969, 0.3269], ["Ge", 0.9979, 0.7519, 0.3267], ["Ge", 0.2525, 0.499, 0.3279], ["Ge", 0.4991, 0.2518, 0.3259], ["Ge", 0.7479, 0.9946, 0.3287], ["Ge", 0.4976, 0.7508, 0.3287], ["Ge", 0.7526, 0.5007, 0.3264], ["Ge", 0.125, 0.125, 0.2853], ["Ge", 0.375, 0.375, 0.2853], ["Ge", 0.125, 0.625, 0.2853], ["Ge", 0.375, 0.875, 0.2853], ["Ge", 0.625, 0.125, 0.2853], ["Ge", 0.875, 0.375, 0.2853], ["Ge", 0.625, 0.625, 0.2853], ["Ge", 0.875, 0.875, 0.2853], ["Ge", 0.0, 0.0, 0.2445], ["Ge", 0.25, 0.25, 0.2445], ["Ge", 0.0, 0.5, 0.2445], ["Ge", 0.25, 0.75, 0.2445], ["Ge", 0.5, 0.0, 0.2445], ["Ge", 0.75, 0.25, 0.2445], ["Ge", 0.5, 0.5, 0.2445], ["Ge", 0.75, 0.75, 0.2445], ["Ge", 0.125, 0.375, 0.2038], ["Ge", 0.375, 0.125, 0.2038], ["Ge", 0.125, 0.875, 0.2038], ["Ge", 0.375, 0.625, 0.2038], ["Ge", 0.625, 0.375, 0.2038], ["Ge", 0.875, 0.125, 0.2038], ["Ge", 0.625, 0.875, 0.2038], ["Ge", 0.875, 0.625, 0.2038], ["Ge", 0.0, 0.25, 0.163], ["Ge", 0.25, 0.0, 0.163], ["Ge", 0.0, 0.75, 0.163], ["Ge", 0.25, 0.5, 0.163], ["Ge", 0.5, 0.25, 0.163], ["Ge", 0.75, 0.0, 0.163], ["Ge", 0.5, 0.75, 0.163], ["Ge", 0.75, 0.5, 0.163], ["Ge", 0.125, 0.125, 0.1223], ["Ge", 0.375, 0.375, 0.1223], ["Ge", 0.125, 0.625, 0.1223], ["Ge", 0.375, 0.875, 0.1223], ["Ge", 0.625, 0.125, 0.1223], ["Ge", 0.875, 0.375, 0.1223], ["Ge", 0.625, 0.625, 0.1223], ["Ge", 0.875, 0.875, 0.1223], ["Ge", 0.0077, 0.998, 0.0812], ["Ge", 0.2519, 0.248, 0.0805], ["Ge", 0.0063, 0.5008, 0.0794], ["Ge", 0.255, 0.7458, 0.081], ["Ge", 0.5117, 0.9983, 0.0807], ["Ge", 0.7524, 0.2445, 0.0822], ["Ge", 0.5026, 0.5003, 0.0808], ["Ge", 0.7569, 0.7469, 0.0793], ["Ge", 0.1432, 0.3864, 0.038], ["Ge", 0.3993, 0.1397, 0.0422], ["Ge", 0.1416, 0.8794, 0.0405], ["Ge", 0.3764, 0.6221, 0.0388], ["Ge", 0.628, 0.3694, 0.0431], ["Ge", 0.8864, 0.1273, 0.0423], ["Ge", 0.6448, 0.8808, 0.0379], ["Ge", 0.8895, 0.6308, 0.036], ["Ge", 0.993, 0.2711, 0.0023], ["Ge", 0.3035, 0.985, 0.006], ["Ge", 0.0016, 0.786, 0.9957], ["Ge", 0.2627, 0.5049, 0.9888], ["Ge", 0.4893, 0.2854, 0.9927], ["Ge", 0.7894, 0.9964, 0.9968], ["Ge", 0.4984, 0.7673, 0.0019], ["Ge", 0.772, 0.4758, 0.0044], ["N", 0.0308, 0.6629, 0.6446], ["Ca", 0.7039, 0.4968, 0.7077], ["P", 0.2818, 0.3002, 0.717], ["O", 0.5558, 0.5197, 0.781], ["Ca", 0.1612, 0.0656, 0.67], ["O", 0.918, 0.8661, 0.6409], ["O", 0.4883, 0.9202, 0.7625], ["Ca", 0.9263, 0.0454, 0.9127], ["O", 0.4805, 0.4187, 0.4475], ["P", 0.9151, 0.8588, 0.4675], ["O", 0.0559, 0.1789, 0.9619], ["Ca", 0.3514, 0.8313, 0.6543], ["O", 0.8061, 0.584, 0.7551], ["P", 0.26, 0.9843, 0.8889], ["P", 0.8605, 0.3007, 0.8107], ["Ca", 0.2699, 0.0899, 0.487], ["Ca", 0.4146, 0.3243, 0.562], ["O", 0.8703, 0.5986, 0.5946], ["O", 0.5446, 0.6847, 0.826], ["Ca", 0.8928, 0.2803, 0.6334], ["O", 0.2346, 0.978, 0.8467], ["O", 0.3428, 0.4373, 0.5042], ["P", 0.6844, 0.217, 0.5846], ["O", 0.7722, 0.7591, 0.8539], ["O", 0.6856, 0.1861, 0.542], ["P", 0.2461, 0.628, 0.8606], ["Ca", 0.1847, 0.5239, 0.5297], ["N", 0.2341, 0.8692, 0.9149], ["O", 0.4445, 0.029, 0.4568], ["Ca", 0.4669, 0.7321, 0.8881], ["O", 0.5404, 0.3694, 0.8577], ["P", 0.5602, 0.8461, 0.7342], ["O", 0.0925, 0.3544, 0.5431], ["O", 0.171, 0.7985, 0.7524], ["O", 0.0251, 0.5589, 0.7634], ["O", 0.2452, 0.1888, 0.5422], ["P", 0.1184, 0.7939, 0.9136], ["P", 0.843, 0.3981, 0.4692], ["O", 0.5544, 0.2173, 0.5992], ["O", 0.95, 0.3442, 0.8428], ["P", 0.6183, 0.2654, 0.8438], ["O", 0.3804, 0.2112, 0.7261], ["P", 0.0235, 0.7959, 0.6571], ["O", 0.7783, 0.684, 0.9372], ["O", 0.8671, 0.8788, 0.5096], ["P", 0.5129, 0.6456, 0.7857], ["Ca", 0.5748, 0.0532, 0.9153], ["O", 0.6583, 0.1919, 0.8779], ["P", 0.155, 0.2595, 0.5668], ["O", 0.5133, 0.5275, 0.5698], ["Ca", 0.9133, 0.645, 0.8857], ["P", 0.9065, 0.534, 0.7793], ["O", 0.3882, 0.6739, 0.7739], ["O", 0.9087, 0.2554, 0.9063], ["O", 0.161, 0.713, 0.5171], ["O", 0.4399, 0.7068, 0.6099], ["O", 0.8712, 0.358, 0.9843], ["O", 0.1957, 0.5605, 0.8279], ["O", 0.9617, 0.859, 0.7703], ["Ca", 0.1782, 0.4856, 0.6349], ["O", 0.7907, 0.3151, 0.6903], ["O", 0.6983, 0.9246, 0.8162], ["O", 0.4371, 0.4931, 0.6336], ["P", 0.7136, 0.2195, 0.7088], ["O", 0.8809, 0.5743, 0.8205], ["N", 0.2894, 0.283, 0.4524], ["O", 0.0004, 0.8007, 0.7037], ["O", 0.9111, 0.9042, 0.9788], ["P", 0.0585, 0.8646, 0.7408], ["Ca", 0.648, 0.0637, 0.7759], ["N", 0.3191, 0.3642, 0.6766], ["P", 0.7324, 0.8156, 0.5005], ["O", 0.2962, 0.5573, 0.5831], ["O", 0.5474, 0.1939, 0.8142], ["O", 0.561, 0.7117, 0.9575], ["Ca", 0.7971, 0.9937, 0.6782], ["O", 0.1362, 0.1169, 0.427], ["Ca", 0.7239, 0.2994, 0.9335], ["O", 0.2506, 0.0825, 0.9692], ["O", 0.1527, 0.933, 0.5028], ["O", 0.1388, 0.8631, 0.6507], ["O", 0.1311, 0.5981, 0.4246], ["O", 0.4058, 0.8854, 0.9837], ["O", 0.1527, 0.0822, 0.9059], ["P", 0.1656, 0.8091, 0.4879], ["O", 0.342, 0.023, 0.6547], ["O", 0.9581, 0.1082, 0.6626], ["O", 0.5937, 0.8783, 0.8792], ["O", 0.7887, 0.9693, 0.8802], ["O", 0.307, 0.588, 0.6842], ["O", 0.0638, 0.1784, 0.587], ["O", 0.0056, 0.8488, 0.8996], ["Ca", 0.9455, 0.0301, 0.6014], ["O", 0.2805, 0.3909, 0.7504], ["N", 0.778, 0.2926, 0.4524], ["O", 0.8047, 0.4423, 0.8896], ["O", 0.3771, 0.0355, 0.8998], ["Ca", 0.4751, 0.3386, 0.7696], ["N", 0.258, 0.7999, 0.454], ["O", 0.6319, 0.6113, 0.4292], ["O", 0.7925, 0.1268, 0.7297], ["O", 0.5961, 0.7226, 0.7568], ["P", 0.391, 0.3502, 0.4749], ["N", 0.7292, 0.3258, 0.8218], ["P", 0.1801, 0.163, 0.9421], ["O", 0.6445, 0.1447, 0.68], ["O", 0.6463, 0.9135, 0.4992], ["N", 0.7938, 0.788, 0.4556], ["Ca", 0.3128, 0.8638, 0.796], ["O", 0.1336, 0.6764, 0.888], ["O", 0.6844, 0.8996, 0.7301], ["Ca", 0.2147, 0.5842, 0.7582], ["Ca", 0.721, 0.5292, 0.562], ["Ca", 0.6066, 0.1159, 0.4909], ["Ca", 0.6747, 0.5269, 0.8439], ["O", 0.3069, 0.7422, 0.8483], ["Ca", 0.4549, 0.1721, 0.6591], ["P", 0.663, 0.6189, 0.9409], ["O", 0.0893, 0.7369, 0.9548], ["O", 0.8128, 0.452, 0.506], ["P", 0.92, 0.5746, 0.6345], ["O", 0.6347, 0.1248, 0.4232], ["O", 0.6349, 0.2773, 0.7388], ["P", 0.3935, 0.4862, 0.6778], ["O", 0.6018, 0.5884, 0.9028], ["O", 0.7391, 0.3404, 0.5916], ["N", 0.6701, 0.5018, 0.9664], ["O", 0.4653, 0.2605, 0.4978], ["O", 0.0252, 0.7832, 0.4653], ["O", 0.3907, 0.4108, 0.9811], ["O", 0.7141, 0.7083, 0.5233], ["P", 0.7139, 0.8821, 0.8582], ["O", 0.1622, 0.2393, 0.7113], ["O", 0.5032, 0.483, 0.7022], ["O", 0.8929, 0.3906, 0.7766], ["O", 0.754, 0.0737, 0.9556], ["O", 0.501, 0.8141, 0.6976], ["O", 0.2336, 0.3211, 0.5976], ["O", 0.8222, 0.5739, 0.6645], ["O", 0.088, 0.9918, 0.7295], ["O", 0.2397, 0.2738, 0.9315], ["O", 0.3279, 0.5634, 0.8886], ["P", 0.9242, 0.376, 0.8875], ["Ca", 0.9867, 0.1681, 0.7347], ["P", 0.4228, 0.5829, 0.5967], ["N", 0.5314, 0.2373, 0.9477], ["Ca", 0.4068, 0.3786, 0.9109], ["O", 0.9348, 0.9764, 0.4466], ["O", 0.0186, 0.4582, 0.9004], ["O", 0.9507, 0.4549, 0.4501], ["Ca", 0.7932, 0.7738, 0.7847], ["O", 0.9851, 0.4525, 0.6344], ["O", 0.8994, 0.1826, 0.7969], ["O", 0.7669, 0.1278, 0.6064]]}, "structure_after_r2scan": {"lattice_angstrom": [[11.361, 0.0, 0.0], [0.0, 11.361, 0.0], [0.0, 0.0, 34.843]], "sites_fractional": [["Ge", 0.0263, 0.0186, 0.4032], ["Ge", 0.2307, 0.2315, 0.4072], ["Ge", 0.0115, 0.5139, 0.4029], ["Ge", 0.2253, 0.7186, 0.4108], ["Ge", 0.5029, 0.0302, 0.41], ["Ge", 0.7313, 0.2346, 0.4041], ["Ge", 0.5181, 0.5116, 0.407], ["Ge", 0.7204, 0.7246, 0.4101], ["Ge", 0.1187, 0.3665, 0.3665], ["Ge", 0.3705, 0.1277, 0.3653], ["Ge", 0.1278, 0.8623, 0.3675], ["Ge", 0.3724, 0.6239, 0.3696], ["Ge", 0.6222, 0.3743, 0.365], ["Ge", 0.8765, 0.1249, 0.3664], ["Ge", 0.6119, 0.8747, 0.3724], ["Ge", 0.8674, 0.63, 0.3674], ["Ge", 0.9963, 0.2483, 0.3245], ["Ge", 0.2486, 0.9956, 0.3263], ["Ge", 0.9964, 0.7507, 0.3257], ["Ge", 0.2495, 0.4967, 0.3274], ["Ge", 0.4967, 0.2499, 0.3249], ["Ge", 0.7462, 0.9933, 0.3283], ["Ge", 0.4968, 0.7495, 0.3276], ["Ge", 0.7503, 0.4989, 0.3258], ["Ge", 0.125, 0.125, 0.2853], ["Ge", 0.375, 0.375, 0.2853], ["Ge", 0.125, 0.625, 0.2853], ["Ge", 0.375, 0.875, 0.2853], ["Ge", 0.625, 0.125, 0.2853], ["Ge", 0.875, 0.375, 0.2853], ["Ge", 0.625, 0.625, 0.2853], ["Ge", 0.875, 0.875, 0.2853], ["Ge", 0.0, 0.0, 0.2445], ["Ge", 0.25, 0.25, 0.2445], ["Ge", 0.0, 0.5, 0.2445], ["Ge", 0.25, 0.75, 0.2445], ["Ge", 0.5, 0.0, 0.2445], ["Ge", 0.75, 0.25, 0.2445], ["Ge", 0.5, 0.5, 0.2445], ["Ge", 0.75, 0.75, 0.2445], ["Ge", 0.125, 0.375, 0.2038], ["Ge", 0.375, 0.125, 0.2038], ["Ge", 0.125, 0.875, 0.2038], ["Ge", 0.375, 0.625, 0.2038], ["Ge", 0.625, 0.375, 0.2038], ["Ge", 0.875, 0.125, 0.2038], ["Ge", 0.625, 0.875, 0.2038], ["Ge", 0.875, 0.625, 0.2038], ["Ge", 0.0, 0.25, 0.163], ["Ge", 0.25, 0.0, 0.163], ["Ge", 0.0, 0.75, 0.163], ["Ge", 0.25, 0.5, 0.163], ["Ge", 0.5, 0.25, 0.163], ["Ge", 0.75, 0.0, 0.163], ["Ge", 0.5, 0.75, 0.163], ["Ge", 0.75, 0.5, 0.163], ["Ge", 0.125, 0.125, 0.1223], ["Ge", 0.375, 0.375, 0.1223], ["Ge", 0.125, 0.625, 0.1223], ["Ge", 0.375, 0.875, 0.1223], ["Ge", 0.625, 0.125, 0.1223], ["Ge", 0.875, 0.375, 0.1223], ["Ge", 0.625, 0.625, 0.1223], ["Ge", 0.875, 0.875, 0.1223], ["Ge", 0.005, 0.9999, 0.0813], ["Ge", 0.2513, 0.2465, 0.0808], ["Ge", 0.9986, 0.5053, 0.0798], ["Ge", 0.2482, 0.7511, 0.0818], ["Ge", 0.5071, 0.001, 0.0812], ["Ge", 0.7483, 0.2471, 0.0827], ["Ge", 0.5039, 0.4972, 0.0814], ["Ge", 0.7531, 0.7479, 0.0795], ["Ge", 0.1201, 0.3731, 0.0398], ["Ge", 0.3907, 0.1346, 0.0411], ["Ge", 0.1305, 0.8769, 0.0393], ["Ge", 0.3832, 0.636, 0.0422], ["Ge", 0.6216, 0.3651, 0.0416], ["Ge", 0.8761, 0.1252, 0.0427], ["Ge", 0.6385, 0.8834, 0.0385], ["Ge", 0.8774, 0.6281, 0.035], ["Ge", 0.9724, 0.2665, 0.0003], ["Ge", 0.2899, 0.9825, 0.0056], ["Ge", 0.9856, 0.7842, 0.9965], ["Ge", 0.2742, 0.4859, 0.0083], ["Ge", 0.4837, 0.2716, 0.9929], ["Ge", 0.7779, 0.9982, 0.9964], ["Ge", 0.4939, 0.7749, 0.0009], ["Ge", 0.7584, 0.475, 0.0024], ["N", 0.0006, 0.6583, 0.6462], ["Ca", 0.6636, 0.5134, 0.6932], ["P", 0.2378, 0.3181, 0.7121], ["O", 0.5162, 0.5152, 0.7837], ["Ca", 0.1415, 0.0659, 0.6682], ["O", 0.8844, 0.8583, 0.6387], ["O", 0.455, 0.9135, 0.7611], ["Ca", 0.9054, 0.0425, 0.9098], ["O", 0.4642, 0.4244, 0.4457], ["P", 0.9138, 0.8522, 0.4658], ["O", 0.0329, 0.1763, 0.9606], ["Ca", 0.3314, 0.8199, 0.6542], ["O", 0.7733, 0.574, 0.7429], ["P", 0.2402, 0.9783, 0.8898], ["P", 0.8131, 0.2964, 0.8058], ["Ca", 0.2676, 0.0823, 0.487], ["Ca", 0.4174, 0.3309, 0.5598], ["O", 0.9015, 0.5738, 0.5848], ["O", 0.5138, 0.6882, 0.825], ["Ca", 0.8515, 0.2765, 0.6392], ["O", 0.2132, 0.9727, 0.8479], ["O", 0.3293, 0.4355, 0.5033], ["P", 0.681, 0.2175, 0.5786], ["O", 0.7492, 0.753, 0.8535], ["O", 0.6939, 0.1968, 0.5356], ["P", 0.2151, 0.6233, 0.861], ["Ca", 0.1733, 0.5158, 0.532], ["N", 0.2122, 0.8635, 0.916], ["O", 0.4409, 0.0283, 0.4549], ["Ca", 0.4386, 0.7275, 0.8867], ["O", 0.5077, 0.3646, 0.8603], ["P", 0.5353, 0.8449, 0.7343], ["O", 0.1203, 0.3503, 0.5671], ["O", 0.1337, 0.7911, 0.7531], ["O", 0.9873, 0.5439, 0.7595], ["O", 0.2489, 0.185, 0.5423], ["P", 0.0943, 0.7906, 0.9145], ["P", 0.828, 0.4087, 0.4674], ["O", 0.549, 0.2077, 0.5902], ["O", 0.9107, 0.3363, 0.836], ["P", 0.58, 0.2626, 0.8425], ["O", 0.3421, 0.2326, 0.7087], ["P", 0.992, 0.7934, 0.6561], ["O", 0.7591, 0.678, 0.9342], ["O", 0.869, 0.8772, 0.5079], ["P", 0.4776, 0.6429, 0.7855], ["Ca", 0.5581, 0.0462, 0.9131], ["O", 0.6313, 0.1872, 0.8749], ["P", 0.1813, 0.2316, 0.5775], ["O", 0.509, 0.5201, 0.5745], ["Ca", 0.8888, 0.6371, 0.8819], ["P", 0.8629, 0.5238, 0.771], ["O", 0.352, 0.67, 0.7745], ["O", 0.8854, 0.2518, 0.9013], ["O", 0.1578, 0.7032, 0.5154], ["O", 0.4155, 0.7041, 0.6062], ["O", 0.8591, 0.3594, 0.9817], ["O", 0.159, 0.5569, 0.8292], ["O", 0.9269, 0.8633, 0.7689], ["Ca", 0.1449, 0.4539, 0.6272], ["O", 0.7232, 0.318, 0.6887], ["O", 0.6707, 0.9181, 0.8171], ["O", 0.4304, 0.5043, 0.6396], ["P", 0.6687, 0.2035, 0.7046], ["O", 0.8284, 0.5694, 0.8111], ["N", 0.2797, 0.279, 0.4523], ["O", 0.9664, 0.8067, 0.7025], ["O", 0.8965, 0.9027, 0.9798], ["P", 0.0269, 0.8639, 0.7404], ["Ca", 0.6405, 0.0694, 0.778], ["N", 0.2543, 0.4248, 0.6811], ["P", 0.7321, 0.8184, 0.5004], ["O", 0.2914, 0.5287, 0.5847], ["O", 0.507, 0.192, 0.8138], ["O", 0.5454, 0.7105, 0.9573], ["Ca", 0.7662, 0.9762, 0.6783], ["O", 0.1346, 0.1106, 0.4252], ["Ca", 0.7026, 0.2985, 0.9292], ["O", 0.2293, 0.0855, 0.9715], ["O", 0.1502, 0.9248, 0.5018], ["O", 0.1045, 0.8637, 0.6484], ["O", 0.1304, 0.5934, 0.4216], ["O", 0.3945, 0.8857, 0.9828], ["O", 0.1341, 0.0779, 0.907], ["P", 0.1643, 0.8012, 0.4869], ["O", 0.3184, 0.012, 0.652], ["O", 0.9308, 0.1041, 0.6633], ["O", 0.5704, 0.8678, 0.8804], ["O", 0.7607, 0.9635, 0.8812], ["O", 0.3158, 0.6378, 0.6848], ["O", 0.0912, 0.1453, 0.5943], ["O", 0.9826, 0.8479, 0.9009], ["Ca", 0.9357, 0.0249, 0.6042], ["O", 0.2415, 0.3748, 0.7526], ["N", 0.7649, 0.3031, 0.4499], ["O", 0.7808, 0.4397, 0.8858], ["O", 0.3569, 0.0287, 0.9013], ["Ca", 0.4422, 0.3349, 0.7626], ["N", 0.2583, 0.7924, 0.4535], ["O", 0.6286, 0.6074, 0.4275], ["O", 0.7648, 0.1236, 0.7229], ["O", 0.56, 0.7147, 0.755], ["P", 0.3809, 0.3509, 0.4737], ["N", 0.6852, 0.3286, 0.8187], ["P", 0.1598, 0.1601, 0.9424], ["O", 0.6156, 0.1282, 0.6725], ["O", 0.6494, 0.9187, 0.4974], ["N", 0.7909, 0.7822, 0.4553], ["Ca", 0.2819, 0.8591, 0.7949], ["O", 0.1049, 0.6733, 0.8888], ["O", 0.6621, 0.8952, 0.735], ["Ca", 0.1767, 0.5733, 0.7616], ["Ca", 0.7179, 0.5353, 0.5656], ["Ca", 0.6013, 0.1178, 0.4889], ["Ca", 0.6377, 0.5235, 0.8421], ["O", 0.2763, 0.736, 0.8482], ["Ca", 0.4264, 0.1642, 0.6486], ["P", 0.6433, 0.6153, 0.9394], ["O", 0.0689, 0.7317, 0.9556], ["O", 0.7968, 0.4644, 0.5039], ["P", 0.9032, 0.5674, 0.6289], ["O", 0.6325, 0.1226, 0.4211], ["O", 0.5833, 0.2288, 0.737], ["P", 0.3638, 0.5149, 0.6814], ["O", 0.5747, 0.5841, 0.9029], ["O", 0.726, 0.3419, 0.5897], ["N", 0.6524, 0.4991, 0.9656], ["O", 0.4623, 0.2661, 0.4957], ["O", 0.0234, 0.7767, 0.4631], ["O", 0.3764, 0.4001, 0.9843], ["O", 0.7119, 0.7166, 0.5256], ["P", 0.6891, 0.8745, 0.8585], ["O", 0.1212, 0.2535, 0.7037], ["O", 0.4643, 0.4785, 0.7078], ["O", 0.8465, 0.3798, 0.7704], ["O", 0.7411, 0.0744, 0.9554], ["O", 0.4946, 0.8231, 0.6942], ["O", 0.2764, 0.265, 0.6081], ["O", 0.7752, 0.5768, 0.6438], ["O", 0.0656, 0.9895, 0.7295], ["O", 0.2175, 0.2726, 0.9326], ["O", 0.2974, 0.5582, 0.8888], ["P", 0.898, 0.3704, 0.8809], ["Ca", 0.9574, 0.1615, 0.7312], ["P", 0.4121, 0.5748, 0.5992], ["N", 0.514, 0.2324, 0.9464], ["Ca", 0.3803, 0.3765, 0.9111], ["O", 0.9322, 0.969, 0.4441], ["O", 0.9965, 0.451, 0.891], ["O", 0.9391, 0.4618, 0.4487], ["Ca", 0.7609, 0.7673, 0.7831], ["O", 0.9533, 0.444, 0.6405], ["O", 0.8398, 0.1731, 0.7932], ["O", 0.762, 0.129, 0.6005]]}, "definitions": "The barrier for holes is the channel's valence edge less the insulator's, and that for electrons is the insulator's conduction edge less the channel's. By our own rule, the glass's valence edge passes over one filled level for every 20 anions, which in oxides usually puts it 0.2 to 0.7 eV under the highest, and with nitrogen can put it further. Its conduction edge passes over up to as many empty levels that are spread over fewer than ten atoms.", "run_times": ["r²SCAN and HSE06 on the channel's crystal in our DFT code (8 atoms): 44 s on 16 vCPUs (Intel Xeon).", "melt, quench and vibrations of the glass with PET-MAD, 6 runs (112 atoms): 1,315 to 1,462 s each on 4 vCPUs (Intel Xeon).", "r²SCAN relaxation of the glass in our DFT code, 6 runs (112 atoms): 296 to 621 s each on 16 vCPUs (AMD EPYC, Intel Xeon).", "levels of the glass in our DFT code, once with HSE06 and twice with dielectric-dependent PBE0, 6 runs (112 atoms): 212 to 486 s each on 16 vCPUs (AMD EPYC).", "melt and quench of the insulator on the channel with PET-MAD, 10 runs (242 atoms): 621 to 2,629 s each on 16 vCPUs (AMD EPYC, Intel Xeon).", "r²SCAN relaxation of the stack in our DFT code, 10 runs (242 atoms): 338 to 1,122 s each on 16 vCPUs (AMD EPYC, Intel Xeon)."]}